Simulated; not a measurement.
{"formula": "Y3ZnN", "space_group": "Cmcm", "property": "orbital make-up of the electronic states", "method": {"name": "r²SCAN, with Löwdin's projections of the states", "program": "our DFT code", "known_error": "In our tests on 61 crystals, our DFT code and VASP agreed within 0.05 eV on a centre and 1 point on a share nine times in ten, but another choice of orbitals often changes a share by 10 to 60% of itself, and typically moves a centre by 0.1 eV, or by 0.3 for an early metal's d and 0.7 for a metal's p."}, "notes": ["Our DFT code projects the states on free atoms' orbitals, made orthogonal by Löwdin's method, and our own script averages over energy, so counts and shares are approximate.", "A shell's centre is the mean energy of the middle 80% of its filled states, over all its element's atoms, and its marks are the means around their 10% and 90% points. Its count includes its share of the bonds, so a formally empty shell has one too.", "What a shell has below the lowest energy that is counted, as in the 2s bands of N, O and F, is left out, so its count can be short.", "In our tests against measurement (in arXiv:1505.05245 and arXiv:2007.11150), r²SCAN put the d states of Zn and Cd 1.6 to 3.2 eV too high.", "Energies are from the Fermi level, and states are counted down to −12 eV, or −17 for Zn 3d. A shell may have gaps between its marks, so its centre is a mean and needn't be a level. Weight in a distant band can pull a mark far out, and the centre too.", "Densities of states are of both spins, and are converged to about 5%, except beside narrow peaks and in dips. Those at the Fermi level are averaged over about 0.1 eV, so beside a steep edge they take in its tail.", "The rest of the states lies in shells that aren't named, such as most elements' outer s, or in no orbital, as between the atoms. Most metals' empty p shells aren't projected on, so their neighbours' counts and shares take in part of that weight.", "The d shell of Y is wide enough to take in part of the neighbours' states, so its weight in the filled states and at the Fermi level can be too high.", "The remaining notes are on the crystal's structure and ground state.", "r²SCAN can give a metal moments that are too large, or that the real one lacks, and can choose the wrong order."], "caution": "The crystal's structure or ground state is in some doubt; see the notes after the results.", "structure": {"cell": {"a": 3.582, "b": 12.548, "c": 9.542}, "sites": [["Y", "4c", 0, 0.0582, 0.25], ["Y", "8f", 0, 0.3759, 0.0556], ["Zn", "4c", 0, 0.7459, 0.25], ["N", "4a", 0, 0, 0]], "relaxed_in": "r²SCAN", "starting_structure": "a calculated one from the Alexandria database"}, "values": {"filled_shells": {"Y 4d": {"electrons_per_atom": 2.0, "centre_eV": -1.8, "lower_mark_eV": -4.3, "upper_mark_eV": -0.3}, "Zn 3d": {"electrons_per_atom": 9.9, "centre_eV": -7.04, "lower_mark_eV": -7.1, "upper_mark_eV": -7.0}, "N 2p": {"electrons_per_atom": 4.2, "centre_eV": -3.51, "lower_mark_eV": -4.2, "upper_mark_eV": -2.4}}, "states_at_the_fermi_level_per_eV_per_atom": 0.45, "mean_states_per_eV_per_atom_in_ranges_from_the_fermi_level": {"−1.5 to 0 eV": 0.66, "−0.3 to 0 eV": 0.43, "0 to 0.3 eV": 0.59, "0 to 1.5 eV": 0.64}, "shares_at_the_fermi_level_percent": {"Y 4d": 80, "N 2p": 2, "Zn 3d": 1, "the rest": 17}, "states_at_the_fermi_level_per_eV_per_atom_of_its_element": {"Y 4d": 0.61, "Zn 3d": 0.012, "N 2p": 0.039}}, "ground_state": {"method": "r²SCAN", "program": "our DFT code", "energy_above_hull_meV_per_atom": 71, "magnetic_order": "ferromagnetic", "kind_of_order_is_decided_in_this_method": false}, "notes_on_the_results": {"notes": ["Within 1.5 eV of the Fermi level the density of states, per eV and atom and averaged over about 0.1 eV, is highest (0.97) at −0.75 eV. It stays above half of that from −1.53 to −0.23 eV, which reaches beyond those 1.5 eV. Within 1.5 eV of the Fermi level it is lowest (0.41) at −0.10 eV.", "The remaining notes are on the crystal's structure and ground state.", "The crystal lies 71 meV per atom above another structure of this formula, one from Alexandria in space group Pnma."]}, "run_times": {"this_property": ["Our DFT code, r²SCAN single point with density of states (10 atoms, 400 k-points, 2,527-point k-mesh for the density of states, spin-polarised): 2.5 min on 16 vCPUs (AMD EPYC)."]}}